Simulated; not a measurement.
{"material": "amorphous SiO₂/largely crystalline HfO₂ with an oxide layer of 75% Ga and 25% Y", "family": "dipole layers between amorphous silica and largely crystalline hafnia", "design": {"dopant": "Ga", "codopant": "Y", "share": 25}, "added_cations_1e14_per_cm2": {"Ga": 5.44, "Y": 1.81}, "method": "Learned potentials made this structure. NEP89 quenched the two films, and PET-MAD relaxed them, and then, with every mass set to 25 u, melted the middle of the stack at 5000 K, held it at 3200 K for 4.5 ps, cooled it to 1400 K in 9 ps and then to 100 K, and relaxed it. r²SCAN at 500 eV (PAW, Γ point, dipole correction) then relaxed it for up to 12 steps, towards 0.12 eV/Å. Atoms tagged 0 stayed where the potentials put them, and those tagged 2 moved as one body. The undoped stacks' and crystalline oxides' values were calculated beforehand in the DFT code, with the same PAW files. A threshold shift is the vacuum step of a blank, which is the same stack with a layer of HfO₂, less this stack's.", "check_against_measurements": "This method missed its check: for six elements, differences between mean shifts were 0.32 V off, where 0.25 was allowed and predicting no change gives 0.44. That supports a large change's direction, and not its size. The other quantities are unchecked. No measured shift was compared for Ga. Measured with Y alone, in other stacks: −0.14 V for 0.1 nm of its oxide, and −0.22 V for 0.7 nm (Zheng et al., IEEE Transactions on Electron Devices, 2022).", "limits": "There is no silicon channel, gate metal or fixed charge, and the layer was put at the interface by hand. The potentials have no explicit long-range electrostatics. PET-MAD's energies favour large dipoles more than r²SCAN's do, so it probably exaggerates differences between layers. The slab's free faces can set its gap. The melt's height is fixed by an assumed volume for each oxide, which the added thickness mostly repeats.", "note": "This is one small glass. Its step scatters from glass to glass by 0.6 to 1.2 V, depending on the layer, so only the mean of many is a prediction. A state's shares are as the DFT code divides it among the atoms, and another division would give other shares.", "zero_of_the_shifts": "The blank only adds HfO₂ to HfO₂, which should shift nothing, yet its vacuum step lies 0.26 ± 0.05 V from that of the stack with no layer, for an unknown cause. So the zero of these shifts is unsure by about that much, and those from the blank were mostly more negative than the measured ones. This layer's mean shift is negative from the blank and positive from the stack with no layer, so the calculation doesn't show which way it moves a threshold.", "threshold_shift_of_all_cells_V": {"mean": -0.03, "standard_error": 0.063, "cells": 128, "mean_from_the_stack_with_no_layer": 0.234}, "r2SCAN": {"vacuum_step_hafnia_less_silica_eV": -1.42, "slab_gap_eV": 4.095, "highest_filled_state_shares": {"Si": 0.0, "O": 0.95, "Hf": 0.03, "Ga": 0.01, "Y": 0.01}, "lowest_empty_state_shares": {"Si": 0.0, "O": 0.43, "Hf": 0.52, "Ga": 0.04, "Y": 0.0}, "threshold_shift_V": -0.672, "largest_force_left_eV_per_angstrom": 0.096, "dopants": {"Ga": {"effective_coordination_number": 3.97, "oxygen_bond_angstrom": 1.864, "share_of_its_oxygens_on_Si": 0.25, "share_of_its_oxygens_on_Hf": 0.65}, "Y": {"effective_coordination_number": 5.13, "oxygen_bond_angstrom": 2.269, "share_of_its_oxygens_on_Si": 0.2, "share_of_its_oxygens_on_Hf": 0.7}}, "Si_O_Si_bridges": 44, "oxygens_on_one_Si": 8, "O_O_bonds": 0}, "structure_from_the_learned_potentials": {"cell_angstrom": [10.5, 10.5, 29.0], "elements": "Si O Si Si Si O O O O Si O O Si O O O O O Si O O Si O O Si Si O Si O Si O O O O Si O O Si O Si O O O Si Si O Si Si Si O Si O O O Si O O O O O O O O Si O O O O O Si O O O Hf Hf Hf Hf Hf Hf O Hf O Hf O O O O O Hf Hf O O O O Hf O O O Hf O O O O O Hf O O O O Hf Hf Hf Hf O O O O O O O O Hf O Hf O O O Hf O O O O Hf O O O O Hf O Hf O O Hf O Ga Y Ga O O O Ga O Ga O O O O Y O O Ga Ga O O", "tags": "11110110001110111110001100100110001001000111100100111100011001000011011112122121111121212221122221111212121121221211221111211221112211222222122211111111111111111111", "positions_angstrom": [[7.167, 10.241, 13.361], [7.723, 0.74, 12.208], [6.338, 9.057, 10.895], [2.346, 7.36, 9.643], [8.864, 7.868, 6.494], [9.832, 2.33, 12.003], [1.553, 6.184, 10.437], [5.533, 2.681, 6.832], [7.373, 4.471, 6.192], [2.384, 2.802, 9.047], [1.736, 10.103, 12.672], [9.407, 4.06, 10.264], [3.566, 3.955, 13.293], [10.433, 10.126, 8.723], [5.214, 10.194, 10.575], [8.685, 1.347, 9.871], [8.777, 6.814, 15.927], [3.153, 1.523, 9.781], [7.545, 7.57, 9.442], [9.747, 3.645, 5.543], [7.304, 3.575, 8.636], [9.928, 2.061, 5.923], [3.892, 4.489, 14.831], [6.472, 9.006, 12.513], [4.35, 5.27, 8.952], [6.373, 3.944, 7.342], [2.662, 8.455, 10.819], [0.784, 9.171, 7.711], [3.167, 4.187, 8.833], [1.537, 5.879, 12.031], [0.431, 4.728, 12.23], [6.188, 0.344, 5.813], [8.029, 0.079, 7.658], [1.421, 7.861, 8.396], [0.079, 3.529, 11.187], [2.064, 2.247, 7.584], [4.922, 0.519, 8.166], [5.752, 3.493, 11.114], [10.311, 8.581, 6.574], [8.949, 4.845, 6.325], [3.718, 6.763, 9.031], [1.224, 7.353, 12.783], [7.922, 8.939, 10.312], [8.474, 4.637, 9.151], [4.67, 0.946, 9.696], [1.906, 10.106, 7.027], [2.13, 1.106, 6.451], [8.355, 1.934, 11.36], [5.07, 1.144, 6.666], [5.334, 5.141, 7.683], [5.01, 0.528, 15.414], [5.992, 0.564, 14.134], [5.512, 2.212, 10.17], [7.92, 6.029, 9.766], [7.746, 10.481, 6.053], [3.649, 1.097, 5.867], [9.071, 6.394, 5.819], [5.243, 4.812, 10.277], [4.914, 3.516, 12.508], [9.815, 1.931, 7.552], [0.899, 1.515, 5.452], [3.43, 0.668, 14.901], [9.45, 4.824, 7.882], [9.256, 0.728, 8.491], [8.181, 7.773, 7.979], [7.981, 8.925, 5.613], [2.941, 5.294, 12.563], [7.327, 3.229, 11.479], [8.751, 1.072, 5.336], [2.332, 8.645, 12.414], [5.976, 7.727, 9.969], [1.23, 3.077, 10.152], [1.894, 6.362, 20.008], [7.07, 9.112, 23.235], [2.002, 7.373, 18.097], [8.82, 6.528, 22.136], [5.317, 1.277, 22.134], [8.758, 4.693, 15.952], [5.318, 6.526, 22.137], [5.33, 0.251, 19.684], [8.81, 7.468, 17.907], [2.89, 5.563, 17.837], [8.828, 2.356, 18.418], [1.713, 3.832, 19.88], [1.817, 10.407, 23.605], [8.895, 3.765, 19.968], [0.073, 5.12, 21.657], [10.498, 3.639, 18.079], [0.069, 9.115, 23.236], [1.818, 6.527, 22.141], [0.065, 10.369, 21.652], [0.082, 1.06, 18.03], [1.823, 0.979, 20.062], [3.566, 10.364, 21.65], [0.069, 3.863, 23.238], [7.07, 2.39, 21.846], [1.816, 2.713, 23.662], [5.349, 6.052, 19.779], [1.74, 2.444, 18.372], [0.219, 5.114, 15.331], [8.765, 6.316, 19.976], [8.82, 7.964, 23.663], [2.232, 6.646, 15.779], [5.318, 10.405, 23.607], [7.261, 10.079, 19.381], [0.07, 7.645, 21.846], [8.714, 2.668, 16.398], [8.819, 0.973, 20.057], [8.816, 10.406, 23.61], [3.485, 4.809, 19.542], [8.82, 1.277, 22.136], [3.569, 9.113, 23.234], [0.044, 10.218, 19.561], [1.818, 7.967, 23.664], [5.429, 4.52, 17.639], [8.101, 5.329, 17.783], [7.07, 10.363, 21.65], [3.568, 7.639, 21.849], [1.597, 8.997, 19.296], [4.966, 9.523, 16.025], [8.335, 9.825, 14.362], [7.206, 4.822, 19.498], [0.068, 2.397, 21.843], [3.792, 8.047, 15.381], [7.032, 4.709, 15.046], [7.07, 7.64, 21.847], [8.816, 5.155, 23.608], [3.416, 10.152, 19.455], [9.03, 8.937, 19.462], [0.806, 0.744, 15.107], [5.319, 2.713, 23.66], [3.565, 5.112, 21.654], [0.015, 5.036, 19.543], [2.912, 0.688, 17.803], [7.066, 5.114, 21.652], [3.568, 2.39, 21.847], [5.316, 5.154, 23.61], [3.567, 3.862, 23.238], [8.82, 2.714, 23.663], [1.816, 1.279, 22.132], [3.839, 2.883, 19.01], [5.319, 7.964, 23.661], [7.069, 3.861, 23.236], [1.818, 5.156, 23.617], [2.143, 0.22, 16.243], [9.237, 0.378, 15.991], [2.018, 4.779, 15.973], [7.83, 0.509, 17.77], [5.098, 6.804, 16.35], [9.913, 8.896, 16.878], [5.343, 7.24, 18.192], [3.884, 8.284, 18.592], [5.452, 4.989, 15.849], [2.158, 8.88, 16.336], [2.215, 3.101, 16.589], [6.874, 8.211, 18.396], [2.448, 2.783, 13.221], [0.166, 7.431, 15.214], [5.391, 1.696, 16.427], [3.541, 8.301, 13.442], [5.309, 2.674, 17.909], [2.007, 1.099, 13.689], [6.845, 2.85, 18.95], [0.163, 6.528, 18.036]]}, "structure_after_r2SCAN": {"cell_angstrom": [10.5, 10.5, 29.0], "elements": "Si O Si Si Si O O O O Si O O Si O O O O O Si O O Si O O Si Si O Si O Si O O O O Si O O Si O Si O O O Si Si O Si Si Si O Si O O O Si O O O O O O O O Si O O O O O Si O O O Hf Hf Hf Hf Hf Hf O Hf O Hf O O O O O Hf Hf O O O O Hf O O O Hf O O O O O Hf O O O O Hf Hf Hf Hf O O O O O O O O Hf O Hf O O O Hf O O O O Hf O O O O Hf O Hf O O Hf O Ga Y Ga O O O Ga O Ga O O O O Y O O Ga Ga O O", "tags": "11110110001110111110001100100110001001000111100100111100011001000011011112122121111121212221122221111212121121221211221111211221112211222222122211111111111111111111", "positions_angstrom": [[7.111, 10.133, 13.261], [7.693, 0.662, 12.146], [6.296, 9.028, 10.822], [2.332, 7.325, 9.62], [8.864, 7.868, 6.494], [9.805, 2.289, 11.994], [1.548, 6.126, 10.385], [5.533, 2.681, 6.832], [7.373, 4.471, 6.192], [2.384, 2.802, 9.047], [1.672, 10.02, 12.596], [9.38, 4.034, 10.266], [3.512, 3.818, 13.202], [10.433, 10.126, 8.723], [5.187, 10.19, 10.557], [8.677, 1.344, 9.857], [8.755, 6.512, 15.754], [3.152, 1.533, 9.795], [7.543, 7.558, 9.426], [9.747, 3.645, 5.543], [7.304, 3.575, 8.636], [9.928, 2.061, 5.923], [3.856, 4.274, 14.749], [6.405, 8.902, 12.428], [4.35, 5.27, 8.952], [6.373, 3.944, 7.342], [2.637, 8.414, 10.783], [0.784, 9.171, 7.711], [3.167, 4.187, 8.833], [1.538, 5.806, 11.971], [0.41, 4.688, 12.202], [6.188, 0.344, 5.813], [8.029, 0.079, 7.658], [1.421, 7.861, 8.396], [0.054, 3.482, 11.173], [2.064, 2.247, 7.584], [4.922, 0.519, 8.166], [5.749, 3.46, 11.075], [10.311, 8.581, 6.574], [8.949, 4.845, 6.325], [3.718, 6.763, 9.031], [1.208, 7.265, 12.728], [7.9, 8.917, 10.302], [8.472, 4.633, 9.148], [4.662, 0.949, 9.684], [1.906, 10.106, 7.027], [2.13, 1.106, 6.451], [8.329, 1.888, 11.351], [5.07, 1.144, 6.666], [5.334, 5.141, 7.683], [4.957, 0.35, 15.273], [5.924, 0.458, 13.992], [5.536, 2.213, 10.084], [7.922, 6.025, 9.77], [7.746, 10.481, 6.053], [3.649, 1.097, 5.867], [9.071, 6.394, 5.819], [5.246, 4.805, 10.275], [4.856, 3.385, 12.424], [9.815, 1.931, 7.552], [0.899, 1.515, 5.452], [3.386, 0.515, 14.77], [9.45, 4.824, 7.882], [9.256, 0.728, 8.491], [8.181, 7.773, 7.979], [7.981, 8.925, 5.613], [2.93, 5.193, 12.501], [7.307, 3.183, 11.487], [8.751, 1.072, 5.336], [2.294, 8.577, 12.368], [5.954, 7.728, 9.857], [1.205, 3.057, 10.13], [1.908, 6.057, 19.846], [7.079, 8.768, 23.079], [1.987, 7.088, 17.92], [8.829, 6.184, 21.98], [5.326, 0.932, 21.978], [8.748, 4.395, 15.803], [5.327, 6.182, 21.981], [5.332, -0.036, 19.545], [8.803, 7.175, 17.726], [2.842, 5.239, 17.67], [8.826, 2.062, 18.288], [1.714, 3.534, 19.728], [1.826, 10.063, 23.449], [8.895, 3.469, 19.82], [0.082, 4.775, 21.501], [10.495, 3.345, 17.937], [0.078, 8.771, 23.08], [1.827, 6.182, 21.985], [0.074, 10.025, 21.496], [0.08, 0.76, 17.891], [1.826, 0.662, 19.909], [3.575, 10.02, 21.494], [0.078, 3.518, 23.082], [7.078, 2.045, 21.69], [1.825, 2.369, 23.505], [5.345, 5.77, 19.66], [1.74, 2.151, 18.226], [0.229, 4.828, 15.214], [8.76, 6.005, 19.828], [8.829, 7.62, 23.507], [2.221, 6.404, 15.653], [5.327, 10.061, 23.45], [7.262, 9.764, 19.228], [0.078, 7.301, 21.69], [8.709, 2.381, 16.272], [8.823, 0.656, 19.903], [8.825, 10.061, 23.454], [3.477, 4.525, 19.389], [8.829, 0.933, 21.98], [3.578, 8.768, 23.078], [0.053, 9.912, 19.416], [1.827, 7.622, 23.508], [5.421, 4.279, 17.537], [8.112, 5.037, 17.631], [7.079, 10.018, 21.494], [3.577, 7.294, 21.692], [1.598, 8.696, 19.123], [4.933, 9.327, 15.842], [8.258, 9.657, 14.247], [7.213, 4.539, 19.355], [0.077, 2.053, 21.687], [3.793, 7.808, 15.258], [7.009, 4.412, 14.913], [7.078, 7.295, 21.691], [8.824, 4.811, 23.452], [3.42, 9.843, 19.301], [9.042, 8.637, 19.27], [0.773, 0.557, 15.02], [5.328, 2.369, 23.504], [3.574, 4.768, 21.498], [0.02, 4.736, 19.389], [2.922, 0.401, 17.665], [7.075, 4.769, 21.496], [3.576, 2.046, 21.691], [5.325, 4.81, 23.454], [3.576, 3.517, 23.082], [8.829, 2.369, 23.507], [1.825, 0.934, 21.976], [3.831, 2.6, 18.88], [5.328, 7.62, 23.505], [7.078, 3.517, 23.08], [1.827, 4.812, 23.461], [2.131, -0.03, 16.102], [9.23, 0.114, 15.87], [2.017, 4.508, 15.869], [7.81, 0.216, 17.632], [5.103, 6.547, 16.197], [9.906, 8.594, 16.678], [5.34, 6.918, 18.046], [3.888, 7.983, 18.416], [5.446, 4.723, 15.735], [2.16, 8.64, 16.184], [2.204, 2.803, 16.444], [6.862, 7.903, 18.251], [2.364, 2.68, 13.11], [0.151, 7.146, 15.062], [5.362, 1.496, 16.295], [3.518, 8.198, 13.352], [5.306, 2.413, 17.802], [1.945, 1.004, 13.623], [6.848, 2.571, 18.814], [0.149, 6.254, 17.901]]}, "run_times": ["melt and quench of 2 cells with the learned potential PET-MAD, 64 runs (164 atoms): 2,656 to 9,174 s each on 4 vCPUs (AMD EPYC, Intel Xeon).", "r²SCAN relaxation, 128 runs (164 atoms): 116 to 869 s each on 16 vCPUs (AMD EPYC, Intel Xeon).", "HSE06 single point, 4 runs (164 atoms): 796 to 1,583 s each on 16 vCPUs (Intel Xeon)."]}